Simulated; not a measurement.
{"formula": "In3CrF6", "space_group": "R-3", "property": "electric field gradients and quadrupole couplings", "method": {"name": "r²SCAN+U (U = 1 eV on Cr)", "program": "dft", "known_error": "In our tests on 74 crystals, none a known magnet or with a U, 83 quadrupole couplings lay typically 10% from the measured ones, but small ones can be far off, and in four salts with nearly degenerate d orbitals Fe's Mössbauer splittings were mostly 1.6 to 3 times too large."}, "notes": ["The gradients are for atoms at rest. Vzz is the tensor's principal value of largest size. A coupling is the size of eQVzz/h, for the isotope's tabulated quadrupole moment Q (Stone, IAEA, INDC(NDS)-0833, 2021). A site's number counts its element's sites in the structure's order.", "Spin–orbit coupling is left out, which can move the gradients at and beside In. In our tests it moved some heavy elements' by next to nothing, and Bi's in Bi₂Se₃ by over half.", "The gradients are those of the magnetic state, whose order, uneven filling of the orbitals or slight distortion can give a site a gradient or an asymmetry that the structure's symmetry forbids. Where it makes a site's atoms differ, the largest is given. An NQR line leaves out the hyperfine field of that order, which would split it.", "The remaining notes are on the crystal's structure and ground state.", "In our tests on five chlorides and bromides, the gap in r²SCAN with a U was up to 1.5 eV too narrow. We have tested no fluoride, whose gap may be several eV too narrow.", "r²SCAN+U can choose the wrong magnetic order, or give one to a crystal that really has none."], "caution": "Some of these results are doubtful; see the notes after them.", "structure": {"cell": {"a": 8.914, "c": 14.353}, "sites": [["In", "18f", 0.0294, 0.2395, 0.2502], ["Cr", "3a", 0, 0, 0], ["Cr", "3b", 0, 0, 0.5], ["F", "18f", 0.0898, 0.2071, 0.5738], ["F", "18f", 0.0991, 0.8951, 0.9223]], "relaxed_in": "r²SCAN+U (U = 1 eV on Cr)", "starting_structure": "a calculated one from the Alexandria database"}, "values": {"sites": {"In": {"Vzz_1e21_V_per_m2": 7.67, "asymmetry": 0.84, "Vzz_axis": "at 77° to its shortest bond (to F)", "isotope": "115In", "quadrupole_coupling_size_MHz": 143, "highest_NQR_line_MHz": 22.4}, "Cr1": {"Vzz_1e21_V_per_m2": -0.059, "asymmetry": 0.0, "isotope": "53Cr", "quadrupole_coupling_size_MHz": 0.214, "highest_NQR_line_MHz": 0.107}, "Cr2": {"Vzz_1e21_V_per_m2": 0.48, "asymmetry": 0.0, "isotope": "53Cr", "quadrupole_coupling_size_MHz": 1.76, "highest_NQR_line_MHz": 0.878}, "F1": {"Vzz_1e21_V_per_m2": 6.37, "asymmetry": 0.44}, "F2": {"Vzz_1e21_V_per_m2": 8.91, "asymmetry": 0.42}}}, "ground_state": {"method": "r²SCAN+U", "program": "dft", "energy_above_hull_meV_per_atom": 20, "magnetic_order": "ferromagnetic", "kind_of_order_is_decided_in_this_method": false}, "notes_on_the_results": {"notes": ["By Löwdin's projections, In's p orbital along the axis of Vzz holds 0.23 electrons, and the two across it 0.33 each on average. These counts move charge from anions to cations, so they compare only between sites with like neighbours, and to about 0.03 electron. In our tests an imbalance of under 0.2 electron followed the gradient poorly.", "Where the asymmetry is near 1, Vzz's sign and axis say little.", "The remaining notes are on the crystal's structure and ground state.", "The magnetic order is undecided, since the lowest states are too close to rank with confidence.", "The gap depends on the order: in r²SCAN+U and on the same k-points, another state, with opposed spins and no net moment, has a gap that is 0.18 eV wider."]}, "run_times": {"this_property": ["r²SCAN+U single point with electric field gradients (20 atoms, 6×6×6 k-mesh, spin-polarised): 33 s on 16 vCPUs (AMD EPYC).", "r²SCAN+U single point (20 atoms, 6×6×6 k-mesh, spin-polarised): 37 s on 16 vCPUs (AMD EPYC).", "Together these used 19 vCPU-minutes."]}}